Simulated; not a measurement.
{"step": "W(C2H5)Cl4* → W(C2H4)Cl4* + H*", "face": "W(110)", "about": "Part of a network of reactions for the thermal atomic layer deposition of W on itself. The slab was cut from the crystal at rev-vdW-DF2's lattice (a = 3.172 Å), and is 6.7 Å thick, with its lowest 50% of atoms held. In rev-vdW-DF2's tests of this slab with Cl, CO and an adatom, a finer k-mesh than the energies' moved an energy of adsorption by up to 0.04 eV (2.1%), a wider cell (where the site was the same) by 0.010 eV (0.5%), and more held layers by 0.02 eV (0.8%), where the percentages are of those energies' mean size.", "method": "Plane-wave PAW DFT in our DFT code. rev-vdW-DF2 made the structures and vibrations, from starts that learned potentials proposed, and r²SCAN+rVV10, optB88-vdW and RPBE are single points on those structures. optB88-vdW is close kin to rev-vdW-DF2, so their agreement shows little, and RPBE has no dispersion, so it binds large fragments too weakly. A star marks what is adsorbed. Each fragment is alone in its cell on a clean face, where a film that grows is crowded and rough. Energies are electronic, with no zero-point energy unless they say so. The slab is W64, with its lowest 32 atoms held, in a cell of 1.14 nm² by 25 Å, with a dipole correction. Its k-mesh is 3×3 for structures and 3×3 for energies, which are extrapolated from a Gaussian smearing of 0.2 eV. Each energy had a search for lower electronic states. rev-vdW-DF2's also tested for a magnet, and the other methods have spin only where it found one. Wavenumbers are with the slab held still, so by the reduced mass the stretch of a bond to one of its atoms is too low, by up to about half where that atom is much the lighter. Reactants and products are each at their lowest found, and apart, from runs that aren't among those timed here. Atoms count as bonded within 1.22 times the sum of their covalent radii plus 0.1 Å, and hollows of different stacking aren't told apart.", "search": "The learned potential PET-MAD began 36 scans and 80 guesses with the bonds half made, and refined the lowest, which it also tried at 24 other places. Another learned potential climbed from 32 copies of the lowest tops. DFT tried 4 of the lowest paths, and a lower one may exist. Moves between sites and conformers are taken to be faster than the step. One calculator jumped between all these structures, which is the likely cause of any warning on its trajectory's energy.", "known_errors": ["Against 15 barriers of small molecules on Ru, Rh, Ir and NiAl, derived from measurements (three are those of functionals that match molecular beams, one of them RPBE), the mean absolute error was 0.41 eV (46% of the mean size) in rev-vdW-DF2, 0.50 (55%) in r²SCAN+rVV10, 0.35 (39%) in optB88-vdW and 0.16 (18%) in RPBE. On average rev-vdW-DF2 put the 7 from the gas 0.56 eV (77%) too low, the 5 splittings on the surface 0.29 eV (31%) too low and the 3 recombinations 0.28 eV (22%) too high. In rev-vdW-DF2, 29 differences between them of over 0.2 eV (0.87 on average) were 58% off, and 86% had the right sign. So rev-vdW-DF2 missed our pass mark (0.2 eV and 25%, with differences under 50% off and 85% right in sign). RPBE met it. Trends between faces are barely tested. No measured case had a halogen, a precursor or a large ligand, or was on Mo or a silicide.", "In all 26 whole reactions that were checked against tabulated enthalpies (of metal halides, carbonyls and RuO₄), all four methods put the way from the gaseous precursor to the film too far uphill, by a mean 1.6 to 1.9 eV a molecule (47% to 57% of the mean size). Their spread doesn't show this error, and how it's shared among the steps is unknown.", "A random 162 steps were searched again on PET-MAD alone, about three times as hard and from another seed. In rev-vdW-DF2 its top was over 0.1 eV lower (about 14% of a typical barrier) in 24, and that much higher in 11. Only 10 of the lower ones were converged saddles that lead to the products, and those were at most 0.5 eV lower.", "As a test of the program alone, VASP made r²SCAN+rVV10 single points on the same structures for 1099 steps of smaller fragments without spin. Its barriers differed from our DFT code's by a mean 0.004 eV (0.6% of their mean size), and by at most 0.03."], "outcome": "The top is a saddle that was converged on DFT's forces, with a negative curvature along its mode. DFT relaxations from its two sides gave the structures before and after it. Those could stop at 0.05 eV/Å, so either may be a shelf and no true minimum.", "top_above_the_reactants_eV": {"rev-vdW-DF2": 0.9, "r²SCAN+rVV10": 0.81, "optB88-vdW": 1.05, "RPBE": 1.2, "range": "0.39 eV, 39% of their mean size (0.24 eV without RPBE)"}, "reaction_energy_eV": {"rev-vdW-DF2": -0.85, "r²SCAN+rVV10": -1.12, "optB88-vdW": -0.65, "RPBE": -0.49, "range": "0.63 eV, 81% of their mean size (0.47 eV without RPBE)", "signs": "agree"}, "rates": {"about": "By transition-state theory, at kT/h over the highest in free energy of the top and the two sides, with no tunnelling, diffusion or count of equivalent paths. Where two fragments meet, a constant is per site, and is to be multiplied by both coverages. The adsorbate's atoms vibrate harmonically on a rigid slab, with imaginary modes and those under 50 cm⁻¹ raised to that, which understates the entropy of what is loosely bound.", "°C": [200, 300, 400], "forward": {"rev-vdW-DF2_zero_point_change_to_the_top_eV": -0.23, "rev-vdW-DF2_prefactor_over_the_top_at_300_°C_per_s": "2.0e+12", "log10_rate_constant_per_s": {"rev-vdW-DF2": [5.1, 6.4, 7.3], "r²SCAN+rVV10": [6.1, 7.2, 8.0], "optB88-vdW": [3.5, 5.0, 6.1], "RPBE": [1.9, 3.7, 5.0], "range": [4.2, 3.5, 3.0], "range_without_RPBE": [2.6, 2.2, 1.9]}}, "backward": {"rev-vdW-DF2_zero_point_change_to_the_top_eV": 0.0, "rev-vdW-DF2_prefactor_over_the_top_at_300_°C_per_s": "9.5e+12", "log10_rate_constant_per_s": {"rev-vdW-DF2": [-5.7, -2.4, -0.1], "r²SCAN+rVV10": [-7.7, -4.0, -1.5], "optB88-vdW": [-5.1, -2.0, 0.3], "RPBE": [-5.1, -1.9, 0.3], "range": [2.6, 2.1, 1.8], "range_without_RPBE": [2.6, 2.0, 1.8]}}}, "in_rev-vdW-DF2": {"apart": {"W(C2H5)Cl4*": "W to 4 W; Cl to 2 W; Cl to 1 W (×3)", "W(C2H4)Cl4*": "W to 4 W; C to 1 W; C to 3 W; H to 1 W; Cl to 2 W (×2); Cl to 1 W", "H*": "H to 3 W"}, "along_the_path": {"before": {"eV_against_the_top_on_the_structures_mesh": -0.43, "parting_C5–H8_Å": 1.13, "bonded": "W to 4 W; C to 2 W; H to 1 W (×2); Cl to 1 W (×2); Cl to 3 W"}, "top": {"eV_against_the_top_on_the_structures_mesh": 0.0, "parting_C5–H8_Å": 1.51, "bonded": "W to 4 W; C to 2 W; H to 1 W (×2); C to 1 W; Cl to 1 W (×2); Cl to 3 W"}, "after": {"eV_against_the_top_on_the_structures_mesh": -0.84, "parting_C5–H8_Å": 2.68, "bonded": "W to 4 W; C to 3 W; H to 1 W; C to 1 W; H to 3 W; Cl to 1 W (×2); Cl to 2 W"}}, "at_the_top": {"bonds_to_the_slab_Å": {"W1–W(s)": [2.59, 2.62, 3.35, 3.36], "C2–W(s)": [2.28, 2.59], "H4–W(s)": [2.08], "C5–W(s)": [2.36], "H8–W(s)": [1.83], "Cl9–W(s)": [2.45], "Cl10–W(s)": [2.54, 2.7, 2.97], "Cl12–W(s)": [2.44]}, "own_bonds_Å": {"W1–C2": 2.4, "W1–H3": 1.9, "C2–H3": 1.18, "C2–H4": 1.16, "C2–C5": 1.52, "W1–Cl9": 2.48, "W1–Cl10": 2.55, "W1–Cl11": 2.43, "W1–Cl12": 2.47}, "bader_charge_e": -1.79, "bader_charges_e": {"W1": 1.16, "C2": -0.43, "C5": -0.2, "Cl9": -0.55, "Cl10": -0.57, "Cl11": -0.57, "Cl12": -0.55}, "work_function_eV": {"clean": 5.02, "with_it": 5.32}, "d_band_centre_of_the_bonded_atoms_when_clean_eV": 0.0, "largest_move_of_a_slab_atom_Å": 0.14, "wavenumbers_cm-1": "1053i 46 54 74 80 108 123 132 144 166 181 229 237 239 251 269 272 297 331 389 428 576 699 776 967 1002 1067 1100 1203 1381 1520 1715 2161 2320 2953 3007", "structure_Å": "W1 0.00 0.00 2.18; C2 2.24 -0.82 1.93; H3 1.53 -0.88 2.88; H4 2.50 -1.95 2.01; C5 3.47 -0.06 2.38; H6 4.29 -0.65 2.80; H7 3.19 0.73 3.10; H8 3.78 1.15 1.53; Cl9 -0.65 -2.36 2.55; Cl10 -2.37 0.94 2.14; Cl11 -0.03 0.01 4.61; Cl12 0.61 2.37 2.54; W(s) -1.44 -0.02 -0.01; W(s) -0.51 -2.59 0.11; W(s) 1.37 -0.02 -0.02; W(s) 0.45 2.59 0.12; W(s) 2.33 -2.58 0.03; W(s) 4.14 0.04 0.12; W(s) -4.20 0.00 0.00; W(s) -2.38 2.61 0.03"}}, "run_times": ["a search for a fragment's poses with the learned potential PET-MAD (76 atoms): 592 s on 16 vCPUs (AMD EPYC).", "a search for a step's saddles with the learned potential PET-MAD (76 atoms): 2,308 s on 16 vCPUs (AMD EPYC).", "rev-vdW-DF2 search for a saddle and its ends in our DFT code, with the learned potential PET-MAD choosing the steps, 2 runs (76 atoms): 934 to 3,165 s each on 16 vCPUs (AMD EPYC, Intel Xeon).", "rev-vdW-DF2 relaxation of a slab in our DFT code (64 atoms): 78 s on 16 vCPUs (Intel Xeon).", "rev-vdW-DF2 single point on a slab in our DFT code, with a search for lower electronic states, 3 runs (64 to 76 atoms): 122 to 390 s each on 16 vCPUs (AMD EPYC, Intel Xeon).", "r²SCAN+rVV10 single point on a slab in our DFT code, with a search for lower electronic states, 2 runs (64 to 76 atoms): 151 to 263 s each on 16 vCPUs (AMD EPYC).", "optB88-vdW single point on a slab in our DFT code, with a search for lower electronic states, 2 runs (64 to 76 atoms): 45 to 351 s each on 16 vCPUs (AMD EPYC, Intel Xeon).", "RPBE single point on a slab in our DFT code, with a search for lower electronic states, 2 runs (64 to 76 atoms): 29 to 55 s each on 16 vCPUs (AMD EPYC).", "searches for saddles and their ends with a learned potential, and not DFT (76 atoms): 22 s on one shared H100.", "rev-vdW-DF2 force constants of an adsorbate by finite differences in our DFT code, 2 runs (76 atoms): 849 to 1,065 s each on 16 vCPUs (AMD EPYC)."]}